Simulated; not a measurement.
{"formula": "Pd", "space_group": "Fm-3m", "property": "sound speeds, the Debye temperature, and rough estimates of the thermal conductivity", "method": {"name": "Christoffel's equation for sound, starting from the crystal as relaxed in r²SCAN", "program": "VASP 6.6.1", "run_in": "r²SCAN", "by_quantity": ["Debye temperature, longitudinal speed of sound, transverse speed of sound: r²SCAN, from the elastic constants"], "in_general": "The elastic constants, from strained cells in the ground state's own method, give the speeds and the Debye temperature. Cahill's model gives the conductivity of a glass, and Slack's formula a rough one for the crystal, with no scattering calculated and the anharmonicity guessed from Poisson's ratio. In our test on 51 measured crystals, with r²SCAN's elastic constants, Slack's was typically off by a factor of 2.6, either way. The ground state's own program gives the stresses. Our own scripts fit the elastic constants to them, and apply the published formulas."}, "structure": {"cell": {"a": 3.915}, "sites": [["Pd", "4a", 0, 0, 0]], "relaxed_in": "r²SCAN", "starting_structure": "a measured one from the Crystallography Open Database"}, "values": {"longitudinal_sound_speed_of_a_polycrystal_in_km/s": 4.68, "shear_sound_speed_of_a_polycrystal_in_km/s": 2.2, "Debye_mean_of_the_sound_speeds_in_km/s": 2.46, "highest_sound_speed_in_any_direction_in_km/s": 4.9, "lowest_sound_speed_in_any_direction_in_km/s": 1.78, "acoustic_impedance_of_a_polycrystal_in_MRayl": 55.1, "Debye_temperature_from_the_elastic_constants_in_K": 297, "least_lattice_thermal_conductivity_at_300_K_by_Cahill's_model_in_W/(m_K)": 0.76, "lattice_thermal_conductivity_at_300_K_by_Slack's_formula_in_W/(m_K)": null}, "notes_on_the_results": {"notes": ["Sound, from the elastic constants by VASP's r²SCAN: in a polycrystal 4.68 km/s lengthwise and 2.20 in shear, from a bulk modulus of 182 GPa, a shear modulus of 57.0 GPa and a density of 11.78 g/cm³. Its acoustic impedance is 55.1 MRayl.", "The three waves' speeds in km/s are 4.44, 2.53 and 2.53 along a. Over all directions they range from 1.78 to 4.90.", "Debye temperature: 297 K, from a mean speed of 2.46 km/s, which is over the single crystal's directions and weights the slowest waves most.", "Cahill's model gives 0.76 W/(m K) at 300 K for the conductivity that its lattice would have as a glass, which is roughly the least that it could have.", "In r²SCAN it is a metal, whose electrons carry and scatter heat, so Slack's estimate is left out."]}, "run_times": {"this_calculation": ["The learned potential PET-OMat, finite-difference Hessian to precondition DFT's relaxation, 3 runs (1 atom): 1 s each on 4 vCPUs (AMD EPYC), summing to 3 s.", "VASP, r²SCAN relaxation in a fixed cell for the elastic constants, 3 runs (1 atom, 29×29×29 k-mesh, spin-polarised, 1 step): 29 s to 5.6 min each on 16 vCPUs (AMD EPYC), summing to 9.6 min.", "Together these used 2.6 vCPU-hours."]}}